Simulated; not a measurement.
{"formula": "Ba2PtAg3In4", "space_group": "P-4m2", "property": "electric field gradients and quadrupole couplings", "method": {"name": "r²SCAN", "program": "dft", "known_error": "These runs use's own PAW data, which differ from the ground state's."}, "notes": ["The gradients are for atoms at rest. Vzz is the tensor's principal value of largest size. A coupling is the size of eQVzz/h, for the isotope's tabulated quadrupole moment Q (Stone, IAEA, INDC(NDS)-0833, 2021). A site's number counts its element's sites in the structure's order.", "Spin–orbit coupling is left out, which can move the gradients at and beside Pt and In. In our tests it moved some heavy elements' by next to nothing, and Bi's in Bi₂Se₃ by over half.", "We haven't compared a gradient at Pt with measurement, so the known error doesn't cover it."], "structure": {"cell": {"a": 4.84, "c": 11.299}, "sites": [["Ba", "2g", 0, 0.5, 0.2385], ["Pt", "1a", 0, 0, 0], ["Ag", "1b", 0.5, 0.5, 0], ["Ag", "2g", 0, 0.5, 0.6375], ["In", "1c", 0.5, 0.5, 0.5], ["In", "1d", 0, 0, 0.5], ["In", "2g", 0, 0.5, 0.8881]], "relaxed_in": "r²SCAN", "starting_structure": "a calculated one from the Alexandria database"}, "values": {"sites": {"Ba": {"Vzz_1e21_V_per_m2": -1.32, "asymmetry": 0.19, "isotope": "137Ba", "quadrupole_coupling_size_MHz": 7.53, "highest_NQR_line_MHz": 3.79}, "Pt": {"Vzz_1e21_V_per_m2": 15.1, "asymmetry": 0.0, "Vzz_axis": "along c"}, "Ag1": {"Vzz_1e21_V_per_m2": 5.39, "asymmetry": 0.0}, "Ag2": {"Vzz_1e21_V_per_m2": -1.44, "asymmetry": 0.07}, "In1": {"Vzz_1e21_V_per_m2": -6.31, "asymmetry": 0.0, "isotope": "115In", "quadrupole_coupling_size_MHz": 118, "highest_NQR_line_MHz": 19.6}, "In2": {"Vzz_1e21_V_per_m2": -7.29, "asymmetry": 0.0, "isotope": "115In", "quadrupole_coupling_size_MHz": 136, "highest_NQR_line_MHz": 22.7}, "In3": {"Vzz_1e21_V_per_m2": 3.18, "asymmetry": 0.34, "isotope": "115In", "quadrupole_coupling_size_MHz": 59.3, "highest_NQR_line_MHz": 9.79}}}, "ground_state": {"method": "r²SCAN", "program": "dft", "energy_above_hull_meV_per_atom": 56, "magnetic_order": "none"}, "notes_on_the_results": {"notes": ["By Löwdin's projections in the DFT code, Pt's d orbitals hold 9.17 electrons, and dxy + dx²−y² − (dxz + dyz)/2 − dz² is −0.06, with z along the axis of Vzz. These counts move charge from anions to cations, so they compare only between sites with like neighbours, and to about 0.03 electron. A positive imbalance makes Vzz more positive, but uneven p orbitals, which aren't counted, often outweigh it.", "The gradient at Pt is what is left of large parts that cancel.", "At Ba, Ag1, Ag2, In1, In2 and In3, a coarser mesh of k-points may change the gradient by up to a quarter, or by 0.04 × 10²¹ V/m² where it is small."]}, "run_times": {"this_property": ["r²SCAN single point with electric field gradients (10 atoms, 1,440 k-points): 85 s on 4 vCPUs (Intel Xeon).", "r²SCAN single point with electric field gradients on a coarser k-mesh as a check (10 atoms, 726 k-points): 1.7 min on 4 vCPUs (Intel Xeon).", "r²SCAN single point (10 atoms, 300 k-points): 52 s on 4 vCPUs (AMD EPYC).", "Together these used 16 vCPU-minutes."]}}